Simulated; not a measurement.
{"material": "P4/mmm TiAl(110) on Fm-3m TiN(100)", "family": "joints between two conductors", "design": {"substrate": "TiN", "film": "TiAl", "fit": 1}, "method": "One abrupt interface between two stoichiometric slabs in vacuum, at 0 K, with the film strained to the substrate. Indices are on the axes of each space group's standard setting. Each crystal was relaxed beforehand in r²SCAN+rVV10 in VASP. The learned potential PET-MAD ranked its faces and endings, and with D3 chose the arrangement, and but for magnetic metals and some other magnets set the film's thinning and inner displacements and each slab's far face, which DFT holds as they are. r²SCAN+rVV10 in our DFT code (PAW, 480 eV, dipole correction) relaxed up to 6 Å on each side of the interface, and the same atoms of each slab alone, for up to three pairs of endings. The values are those of the pair with the highest work of separation less the cost of its two cuts, which is the potential's less what the bare slabs gain in DFT.", "check_against_measurements": {"summary": "The works were compared with published values for 30 pairs. The 6 pairs of solid elements, whose values rest on estimated surface energies, were 0.27 J/m² off (root mean square), but the 24 of a metal on a carbide, nitride or boride, mostly measured as liquid drops and then raised by 28% (the median by which the solid metals' calculated surface energies exceed their liquids' measured surface tensions), were 1.3 J/m² too high on average, and their differences hardly beat predicting none (1.15 against 1.26 J/m²). The work functions of 41 faces, nearly all of elements, were 0.31 eV off, and 0.11 eV too low on average. Works between other compounds, and the distance, are unchecked. About a fifth of the library was added after this comparison: most of its magnets, ordered alloys and semimetals, every crystal of over 24 atoms, and those with Pr, Nd or a noble gas.", "properties": {"work of separation": {"bar": "missed, with an error in a change of 1.18 J/m², against a bar of 0.45 and 1.44 for predicting no change", "least_change_taken_as_resolved": "1.45 J/m²"}, "contact potential": {"bar": "missed, with an error in a change of 0.41 eV, against a bar of 0.30 and 0.82 for predicting no change", "least_change_taken_as_resolved": "0.45 eV"}}}, "warnings": ["Nothing tests how far the two crystals would react in time, or whether this interface could be grown. Other faces, endings or oxygen contents can give very different values."], "substrate": {"formula": "TiN", "space_group": "Fm-3m", "lattice_lengths_A": [4.233, 4.233, 4.233], "face": "(100)", "cells_in_the_ending": 1, "outer_planes_before_relaxing": "TiN, TiN at 2.1 Å", "on_the_relaxed_bare_face": "each element's outermost atom lies at a depth of 0.0 Å for N and 0.2 Å for Ti", "bare_work_function_eV": 2.81}, "film": {"formula": "TiAl", "space_group": "P4/mmm", "lattice_lengths_A": [2.806, 2.806, 4.061], "face": "(110)", "cells_in_the_ending": 1, "outer_planes_before_relaxing": "TiAl, TiAl at 2.0 Å", "on_the_relaxed_bare_face": "each element's outermost atom lies at a depth of 0.0 Å for Al and 0.0 Å for Ti", "note": "The lattice lengths are the unstrained crystal's, and the bare levels the strained film's.", "bare_work_function_eV": 4.2}, "fit": "5 cells of TiAl(110) on 9 of TiN(100), with [1-1-2] along [011], in 80.6 Å² and 168 atoms; the film is strained by +1.2% and −1.1% in the plane and +0.1% along its normal", "values": {"work_of_separation_J_per_m2": 2.02, "shortest_distance_across_A": 2.09, "contact_potential_eV": 1.38}, "standard_errors": {}, "definitions": {"work_of_separation_J_per_m2": "The energy to part the interface into two relaxed slabs, with the film still strained.", "shortest_distance_across_A": "The shortest distance between an atom of the substrate and one of the film.", "contact_potential_eV": "The film's work function less the substrate's, on the bare faces that join."}, "search": ["the learned potential PET-MAD, with D3's dispersion, relaxed 32 placings, and has a work of separation of 2.29 J/m² for this one", "TiN ends, before relaxing and in one cell of its face, in TiN, TiN at 2.1 Å", "TiAl ends, before relaxing and in one cell of its face, in TiAl, TiAl at 2.0 Å", "TiAl's (110) is (100) on the fcc-like axes that are often used for it"], "other_endings": [], "bonding": "shortest distance across 2.09 Å (Al–N, the film's atom first); contacts within 1.17 times their covalent radii and 0.7 Å of both atoms' shortest: Al–N 5.0 per nm² at 2.09–2.17 Å, Ti–N 6.2 per nm² at 2.11–2.15 Å, Al–Ti 3.7 per nm² at 2.69–2.85 Å, Ti–Ti 5.0 per nm² at 2.70–2.73 Å", "structure": {"cell_A": [[8.979, 0.0, 0.0], [0.0, 8.979, 0.0], [0.0, 0.0, 35.84]], "symbols": "Ti N Ti N Ti N Ti N Ti N Ti N Ti N Ti N Ti N Ti N Ti N Ti N Ti N Ti N Ti N Ti N Ti N Ti N Ti N Ti N Ti N Ti N Ti N Ti N Ti N Ti N Ti N Ti N Ti N Ti N Ti N Ti N Ti N Ti N Ti N Ti N Ti N Ti N Ti N Ti N Ti N Ti N Ti N Ti N Ti N Ti N Ti N Ti N Ti N Ti N Ti N Ti N Ti N Ti N Ti Al Ti Al Ti Al Ti Al Ti Al Ti Al Ti Al Ti Al Ti Al Ti Al Ti Al Ti Al Ti Al Ti Al Ti Al Ti Al Ti Al Ti Al Ti Al Ti Al Ti Al Ti Al Ti Al Ti Al Ti Al Ti Al Ti Al Ti Al Ti Al Ti Al", "substrate_atoms": 108, "positions_from_the_learned_potential_A": [[1.5, 1.49, 6.74], [0.0, 8.98, 6.55], [8.98, 8.98, 8.74], [1.5, 1.49, 8.72], [1.49, 1.5, 10.82], [8.98, 8.98, 10.85], [8.97, 8.98, 12.94], [1.5, 1.49, 12.95], [1.49, 1.5, 15.09], [8.97, 0.0, 15.05], [8.95, 0.06, 17.12], [1.5, 1.5, 17.19], [1.5, 4.49, 6.74], [0.0, 2.99, 6.55], [8.98, 2.99, 8.74], [1.5, 4.49, 8.72], [1.49, 4.49, 10.82], [8.98, 2.99, 10.85], [8.98, 2.99, 12.94], [1.5, 4.49, 12.94], [1.51, 4.49, 15.07], [0.01, 3.0, 15.05], [0.06, 3.02, 17.11], [1.53, 4.48, 17.18], [1.5, 7.48, 6.74], [0.0, 5.99, 6.55], [8.98, 5.98, 8.74], [1.5, 7.48, 8.72], [1.49, 7.48, 10.82], [8.98, 5.98, 10.85], [0.0, 5.99, 12.95], [1.5, 7.48, 12.94], [1.48, 7.48, 15.07], [8.98, 5.99, 15.05], [0.02, 6.06, 17.1], [1.47, 7.49, 17.18], [4.49, 1.49, 6.74], [2.99, 8.98, 6.55], [2.99, 8.98, 8.74], [4.49, 1.49, 8.72], [4.49, 1.5, 10.82], [2.99, 8.98, 10.85], [2.99, 8.97, 12.95], [4.49, 1.49, 12.93], [4.49, 1.49, 15.05], [2.99, 8.97, 15.04], [2.93, 8.96, 17.1], [4.51, 1.47, 17.14], [4.49, 4.49, 6.74], [2.99, 2.99, 6.55], [2.99, 2.99, 8.74], [4.49, 4.49, 8.72], [4.49, 4.49, 10.82], [2.99, 2.99, 10.85], [3.0, 2.99, 12.95], [4.49, 4.49, 12.95], [4.51, 4.48, 15.09], [3.0, 2.99, 15.04], [3.02, 2.94, 17.12], [4.53, 4.43, 17.2], [4.49, 7.48, 6.74], [2.99, 5.99, 6.55], [2.99, 5.98, 8.74], [4.49, 7.48, 8.72], [4.49, 7.48, 10.82], [2.99, 5.98, 10.85], [2.99, 5.98, 12.95], [4.49, 7.48, 12.95], [4.47, 7.46, 15.1], [3.0, 5.98, 15.04], [2.97, 5.92, 17.09], [4.42, 7.44, 17.18], [7.48, 1.49, 6.74], [5.99, 8.98, 6.55], [5.98, 8.98, 8.74], [7.48, 1.49, 8.72], [7.48, 1.5, 10.82], [5.99, 8.98, 10.85], [5.98, 8.98, 12.95], [7.48, 1.5, 12.93], [7.48, 1.51, 15.06], [5.98, 8.97, 15.04], [5.92, 0.01, 17.08], [7.47, 1.53, 17.15], [7.48, 4.49, 6.74], [5.99, 2.99, 6.55], [5.98, 2.99, 8.74], [7.48, 4.49, 8.72], [7.48, 4.49, 10.82], [5.99, 2.99, 10.85], [5.99, 2.99, 12.94], [7.48, 4.49, 12.95], [7.5, 4.52, 15.1], [6.0, 3.0, 15.04], [6.06, 2.99, 17.08], [7.55, 4.53, 17.18], [7.48, 7.48, 6.74], [5.99, 5.99, 6.55], [5.98, 5.98, 8.74], [7.48, 7.48, 8.72], [7.48, 7.48, 10.82], [5.99, 5.98, 10.85], [5.99, 5.99, 12.94], [7.48, 7.48, 12.95], [7.46, 7.49, 15.1], [5.99, 5.99, 15.09], [5.99, 5.99, 17.26], [7.44, 7.54, 17.2], [2.38, 8.66, 29.29], [8.67, 0.58, 29.28], [3.28, 6.87, 27.31], [0.59, 7.77, 27.35], [2.39, 8.66, 25.34], [1.49, 5.97, 25.35], [3.28, 6.9, 23.42], [0.62, 7.78, 23.38], [2.46, 8.65, 21.33], [1.48, 5.97, 21.42], [3.97, 7.38, 19.23], [1.11, 7.54, 19.2], [7.77, 6.87, 29.29], [5.08, 7.77, 29.28], [8.67, 5.07, 27.31], [5.98, 5.97, 27.35], [7.77, 6.87, 25.34], [6.87, 4.17, 25.35], [8.67, 5.04, 23.41], [5.97, 5.97, 23.39], [7.9, 6.77, 21.51], [6.75, 4.1, 21.52], [8.0, 4.61, 19.25], [5.97, 5.98, 19.93], [4.18, 5.07, 29.29], [1.48, 5.97, 29.28], [5.08, 3.27, 27.31], [2.38, 4.17, 27.35], [4.18, 5.07, 25.34], [3.28, 2.38, 25.35], [5.03, 3.26, 23.4], [2.35, 4.16, 23.38], [4.04, 5.18, 21.5], [3.26, 2.46, 21.33], [4.72, 3.89, 19.28], [1.88, 4.42, 19.2], [0.59, 3.27, 29.29], [6.87, 4.17, 29.28], [1.49, 1.48, 27.31], [7.77, 2.38, 27.35], [0.59, 3.28, 25.34], [8.67, 0.58, 25.35], [1.49, 1.48, 23.32], [7.76, 2.35, 23.35], [0.51, 3.3, 21.32], [8.69, 0.51, 21.33], [1.49, 1.48, 19.33], [7.58, 1.83, 19.14], [5.98, 1.48, 29.29], [3.28, 2.38, 29.28], [6.87, 8.66, 27.31], [4.18, 0.58, 27.35], [5.98, 1.48, 25.34], [5.08, 7.76, 25.35], [6.92, 8.68, 23.4], [4.19, 0.61, 23.35], [5.98, 1.48, 21.33], [5.19, 7.84, 21.53], [7.26, 8.06, 19.28], [4.37, 1.16, 19.14]], "relaxed_positions_A": [[1.5, 1.49, 6.74], [0.0, 8.98, 6.55], [8.98, 8.98, 8.74], [1.5, 1.49, 8.72], [1.49, 1.5, 10.82], [8.98, 8.98, 10.85], [8.97, 8.98, 12.95], [1.49, 1.5, 12.92], [1.49, 1.5, 15.05], [8.97, 0.0, 15.03], [8.97, 0.05, 17.06], [1.49, 1.49, 17.23], [1.5, 4.49, 6.74], [0.0, 2.99, 6.55], [8.98, 2.99, 8.74], [1.5, 4.49, 8.72], [1.49, 4.49, 10.82], [8.98, 2.99, 10.85], [8.98, 3.0, 12.94], [1.5, 4.49, 12.92], [1.5, 4.49, 15.02], [0.0, 3.0, 15.04], [0.05, 3.0, 17.06], [1.52, 4.49, 17.2], [1.5, 7.48, 6.74], [0.0, 5.99, 6.55], [8.98, 5.98, 8.74], [1.5, 7.48, 8.72], [1.49, 7.48, 10.82], [8.98, 5.98, 10.85], [0.0, 5.99, 12.94], [1.49, 7.48, 12.92], [1.49, 7.48, 15.02], [8.97, 6.0, 15.04], [0.01, 6.07, 17.05], [1.47, 7.48, 17.2], [4.49, 1.49, 6.74], [2.99, 8.98, 6.55], [2.99, 8.98, 8.74], [4.49, 1.49, 8.72], [4.49, 1.5, 10.82], [2.99, 8.98, 10.85], [2.99, 8.97, 12.94], [4.49, 1.49, 12.92], [4.49, 1.5, 15.02], [2.99, 8.97, 15.04], [2.94, 8.97, 17.06], [4.51, 1.48, 17.19], [4.49, 4.49, 6.74], [2.99, 2.99, 6.55], [2.99, 2.99, 8.74], [4.49, 4.49, 8.72], [4.49, 4.49, 10.82], [2.99, 2.99, 10.85], [3.0, 2.99, 12.94], [4.49, 4.49, 12.93], [4.52, 4.47, 15.07], [3.0, 2.99, 15.03], [2.99, 2.94, 17.06], [4.52, 4.41, 17.2], [4.49, 7.48, 6.74], [2.99, 5.99, 6.55], [2.99, 5.98, 8.74], [4.49, 7.48, 8.72], [4.49, 7.48, 10.82], [2.99, 5.98, 10.85], [2.99, 5.98, 12.94], [4.49, 7.48, 12.93], [4.47, 7.45, 15.07], [3.0, 5.97, 15.04], [2.98, 5.9, 17.05], [4.4, 7.43, 17.18], [7.48, 1.49, 6.74], [5.99, 8.98, 6.55], [5.98, 8.98, 8.74], [7.48, 1.49, 8.72], [7.48, 1.5, 10.82], [5.99, 8.98, 10.85], [5.98, 8.98, 12.94], [7.48, 1.5, 12.92], [7.47, 1.49, 15.02], [5.97, 8.97, 15.04], [5.89, -0.01, 17.06], [7.46, 1.51, 17.2], [7.48, 4.49, 6.74], [5.99, 2.99, 6.55], [5.98, 2.99, 8.74], [7.48, 4.49, 8.72], [7.48, 4.49, 10.82], [5.99, 2.99, 10.85], [5.99, 2.99, 12.94], [7.48, 4.49, 12.93], [7.5, 4.52, 15.07], [6.0, 3.0, 15.04], [6.07, 3.01, 17.06], [7.57, 4.54, 17.18], [7.48, 7.48, 6.74], [5.99, 5.99, 6.55], [5.98, 5.98, 8.74], [7.48, 7.48, 8.72], [7.48, 7.48, 10.82], [5.99, 5.98, 10.85], [5.98, 5.98, 12.92], [7.47, 7.48, 12.93], [7.45, 7.49, 15.07], [5.98, 5.98, 15.06], [5.98, 5.98, 17.21], [7.44, 7.55, 17.2], [2.39, 8.67, 29.31], [8.67, 0.59, 29.31], [3.29, 6.88, 27.34], [0.59, 7.78, 27.38], [2.39, 8.67, 25.37], [1.49, 5.98, 25.37], [3.28, 6.9, 23.45], [0.62, 7.79, 23.39], [2.46, 8.66, 21.34], [1.49, 5.98, 21.44], [3.85, 7.28, 19.23], [0.97, 7.57, 19.31], [7.77, 6.88, 29.31], [5.08, 7.78, 29.31], [8.67, 5.08, 27.34], [5.98, 5.98, 27.38], [7.78, 6.88, 25.37], [6.88, 4.18, 25.37], [8.68, 5.06, 23.44], [5.98, 5.98, 23.39], [7.91, 6.8, 21.49], [6.79, 4.13, 21.51], [8.12, 4.69, 19.24], [5.98, 5.98, 19.91], [4.18, 5.08, 29.31], [1.49, 5.98, 29.31], [5.08, 3.28, 27.34], [2.39, 4.18, 27.38], [4.19, 5.08, 25.37], [3.29, 2.39, 25.37], [5.04, 3.27, 23.42], [2.36, 4.17, 23.39], [4.05, 5.17, 21.49], [3.27, 2.46, 21.35], [4.76, 3.83, 19.26], [2.02, 4.39, 19.31], [0.59, 3.28, 29.31], [6.87, 4.18, 29.31], [1.49, 1.49, 27.34], [7.77, 2.39, 27.38], [0.59, 3.29, 25.37], [8.67, 0.59, 25.37], [1.49, 1.49, 23.36], [7.76, 2.36, 23.37], [0.52, 3.3, 21.34], [8.69, 0.52, 21.35], [1.49, 1.49, 19.34], [7.59, 1.96, 19.23], [5.98, 1.49, 29.31], [3.28, 2.39, 29.31], [6.88, 8.67, 27.34], [4.18, 0.59, 27.38], [5.98, 1.49, 25.37], [5.08, 7.78, 25.37], [6.92, 8.69, 23.42], [4.2, 0.62, 23.37], [5.98, 1.49, 21.38], [5.17, 7.83, 21.51], [7.21, 8.13, 19.26], [4.38, 1.03, 19.23]], "largest_force_eV_per_A": 0.054}, "run_times": ["structure search with the learned potential PET-MAD and D3 (168 atoms): 269 s on 16 vCPUs (AMD EPYC).", "r²SCAN+rVV10 relaxation of a slab in our DFT code, 3 runs (60 to 168 atoms): 42 to 451 s each on 16 vCPUs (AMD EPYC, Intel Xeon).", "r²SCAN+rVV10 single point of a slab in our DFT code, 3 runs (60 to 168 atoms): 36 to 264 s each on 16 vCPUs (AMD EPYC)."]}